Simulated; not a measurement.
{"formula": "Ba3FeNb2O9", "space_group": "C2/m", "property": "relaxed structure and formation energy", "method": {"name": "r²SCAN+U (U = 2.5 eV on Fe)", "program": "dft", "known_error": "On oxides and halides with a U in our tests, it missed measured formation enthalpies by 0.03 eV per atom and volumes by 1% on average. Its competing phases and elements may have used any of our builds. Put on one zero, their energies agreed within 0.13 meV per atom in nine of ten, but about one magnetic run in fifty ended in another state."}, "notes": ["The hull is built from a list of measured and predicted phases of these elements, in the same method. Most of those were relaxed by a learned potential and then loosely by DFT, which in a few left the potential's cell as it was.", "The energies of the metals with a U, and of O₂, F₂ and Cl₂, each have a shift that is fitted to measured formation enthalpies.", "A label such as Ba1 counts that element's sites, in the structure's order.", "The formation energy is relative to bcc Ba, Fe's fitted energy, bcc Nb and O₂'s fitted energy.", "Our list of phases has no other structure of this formula, so none was compared.", "Its gap is called direct or indirect in the zone of the magnetic cell, which is twice as large as the crystal's primitive cell and folds its bands.", "In our tests on oxides, the gap in r²SCAN with a U missed measured ones by 0.5 eV on average, and was about as often too wide as too narrow.", "r²SCAN+U can choose the wrong magnetic order, or give one to a crystal that really has none.", "With a U, an order of the d orbitals can distort a crystal far more than it really does."], "caution": "Some of these results are doubtful; see the notes after them.", "structure": {"cell": {"a": 10.094, "b": 5.762, "c": 7.151, "beta": 90.28}, "sites": [["Ba", "2a", 0, 0, 0], ["Ba", "4i", 0.3346, 0, 0.6649], ["Fe", "2c", 0, 0, 0.5], ["Nb", "4i", 0.3333, 0, 0.176], ["O", "2b", 0, 0.5, 0], ["O", "4e", 0.25, 0.25, 0], ["O", "4i", 0.1746, 0, 0.3222], ["O", "8j", 0.0858, 0.2569, 0.6774]], "relaxed_in": "r²SCAN+U (U = 2.5 eV on Fe)", "before_relaxation": {"source": "a calculated one, made by putting other elements into a structure from the Materials Project or the Crystallography Open Database and relaxing it with the learned potential PET-OMat", "space_group": "P-3m1", "cell": {"a": 5.877, "c": 7.223}, "sites": [["Ba", "1a", 0, 0, 0], ["Ba", "2d", "1/3", "2/3", 0.3333], ["Fe", "1b", 0, 0, 0.5], ["Nb", "2d", "1/3", "2/3", 0.8229], ["O", "3e", 0.5, 0, 0], ["O", "6i", 0.1721, 0.8279, 0.6761]]}}, "values": {"formation_energy_eV_per_atom": -3.089, "energy_above_hull_meV_per_atom": 0, "band_gap_eV": 1.48, "gap_is_direct": false, "least_direct_gap_eV": 1.66, "density_g_per_cm3": 6.37, "volume_Å3_per_atom": 13.86, "magnetic_order": "antiferromagnetic", "kind_of_order_is_decided_in_this_method": true, "net_moment_μB_per_formula_unit": 0.0, "dimensions_of_bonding": 3, "is_polar": false, "nearest_neighbours_Å": {"Nb–O": 1.92, "Fe–O": 2.13, "Ba–O": 2.88}, "neighbours": {"Ba1 and Ba2": "12 O at 2.88 to 2.94 Å [BaO₁₂ cuboctahedron]", "Fe": "6 O (4 at 2.13 and 2 at 2.18 Å) [FeO₆ octahedron]", "Nb": "6 O at 1.92 to 2.11 Å [NbO₆ octahedron]", "O1 and O2": "2 Nb at 2.09 to 2.11 Å (180° apart) and 4 Ba at 2.88 to 2.93 Å", "O3 and O4": "1 Nb at 1.92 to 1.93 Å, 1 Fe at 2.13 to 2.18 Å (Nb–O–Fe 176 to 177°) and 4 Ba at 2.88 to 2.94 Å"}, "shortest_distances_of_other_pairs_Å": {"Ba–Nb": 3.5, "Ba–Fe": 3.53}, "lowest_mixture_of_other_formulas": [{"formula": "Ba5Nb4O15", "space_group": "P-3m1", "share_of_atoms": 0.533, "formation_energy_eV_per_atom": -3.303, "structure_is_from": "the Materials Project"}, {"formula": "Ba2FeNbO6", "space_group": "Fm-3m", "share_of_atoms": 0.444, "formation_energy_eV_per_atom": -2.931, "structure_is_from": "the Materials Project"}, {"formula": "Fe", "share_of_atoms": 0.022}], "energy_above_that_mixture_meV_per_atom": -25}, "notes_on_the_results": {"notes": ["A learned potential took the relaxation's first steps, and DFT finished it. Its relaxation looked for no distortion of lower symmetry, except any that an order of spins or orbitals brings. A separate calculation of its harmonic phonons, in the same method, gave an imaginary mode. That may mean that the crystal would distort at 0 K, but in a metal or a magnet it can also be only an error of that calculation. These values are for the structure as given.", "The crystal's structure is within 0.1 Å of space group P-3m1.", "The crystal's relaxation began in space group P-3m1 with 15 atoms in the primitive cell, and didn't keep that symmetry.", "Through its 12 O, Ba1 shares faces with 6 Ba, 2 Fe and 6 Nb, and corners with 12 Ba. Through its 12 O, Ba2 shares faces with 6 Ba, 3 Fe and 5 Nb, and corners with 12 Ba. Through its 6 O, Fe shares faces with 8 Ba, and corners with 6 Nb. Through its 6 O, Nb shares faces with 8 Ba, and corners with 3 Fe and 3 Nb (Nb–O–Nb 180°).", "The relaxed crystal is itself among the listed phases, one from our own calculations.", "The lowest calculated mixture of competing phases rests on the fitted energy of Fe, with which that metal's compounds are usually off by 0.1 eV for each of its atoms, and seldom by over 0.3. Alloys and other metal-rich compounds of Fe are left out in r²SCAN+U, and one of them might lower the mixture.", "Occupations of the d shells' natural orbitals, out of 1 for each spin, with U = 2.5 eV on Fe: Fe, majority 1.00 × 2, 0.99 × 3 and minority 0.96, 0.12, 0.09, 0.04 × 2.", "The electrons with a U may settle in several states, and this is the lowest that a search found in this cell. The orbitals with a U have less symmetry than the starting structure, and the atoms were free to follow."]}, "run_times": {"relaxation_and_ground_state": ["r²SCAN+U single point (15 atoms, 4×4×4 k-mesh, spin-polarised): 26 s on 4 vCPUs (AMD EPYC).", "r²SCAN+U search for the lowest filling of the orbitals, 3 runs (spin-polarised, light settings): from 21 s (30 atoms, 8 k-points) to 2.3 min (15 atoms, 18 k-points) on 4 vCPUs (AMD EPYC), summing to 3.7 min.", "r²SCAN+U single point, 14 runs: from 8 s (15 atoms, 36 k-points, light settings) to 30 s (15 atoms, 4×4×4 k-mesh, spin-polarised) on 4 vCPUs (AMD EPYC), summing to 4.4 min.", "r²SCAN+U single point, 6 runs (30 atoms, spin-polarised, light settings): from 10 s (12 k-points) to 15 s (18 k-points) on 16 vCPUs (AMD EPYC), summing to 71 s.", "r²SCAN+U relaxation, 5 runs (spin-polarised): from 16 s (15 atoms, 48 k-points, 3 steps) to 64 s (30 atoms, 120 k-points, 2 steps) on 16 vCPUs (AMD EPYC), summing to 2.5 min.", "r²SCAN+U single point with band energies, 3 runs (30 atoms, 120 k-points, spin-polarised): from 47 s (bands at 30 k-points) to 69 s (bands at 106 k-points) on 16 vCPUs (AMD EPYC), summing to 3.0 min.", "Together these used 2.4 vCPU-hours."]}}